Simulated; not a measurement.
{"formula": "Hf2V3Ru", "space_group": "R-3m", "property": "relaxed structure and formation energy", "method": {"name": "r²SCAN", "program": "dft", "known_error": "On alloys and other crystals with few anions or none in our tests, it missed measured formation enthalpies by 0.05 eV per atom and volumes by 1.5% on average. Its competing phases and elements may have used one too. Put on one zero, their energies agreed within 0.13 meV per atom in nine of ten, but about one magnetic run in fifty ended in another state."}, "notes": ["A learned potential took the relaxation's first steps, and DFT finished it. No distortion of lower symmetry was looked for, except any that an order of spins or orbitals brings, so the crystal may be unstable against one.", "The values with spin–orbit coupling rest on a further run, with no atom moved. All the others leave it out.", "The hull is built from a list of measured and predicted phases of these elements, in the same method. Most of those were relaxed by a learned potential and then loosely by DFT, which in a few left the potential's cell as it was.", "In our tests the cohesive energies of 22 transition metals missed by 0.4 eV per atom on average, and a compound carries its elements' errors in proportion.", "The states at the Fermi level are averaged over about 0.1 eV.", "The formation energy is relative to hcp Hf, bcc V and hcp Ru."], "caution": "Some of these results are doubtful; see the notes after them.", "values": {"formation_energy_eV_per_atom": -0.333, "energy_above_hull_meV_per_atom": 0, "cohesive_energy_eV_per_atom": 5.84, "band_gap_eV": 0.0, "states_at_fermi_level_per_eV_per_atom": 0.78, "unenhanced_sommerfeld_coefficient_mJ_per_K2_per_mol_of_atoms": 1.84, "density_g_per_cm3": 10.51, "volume_Å3_per_atom": 16.09, "magnetic_order": "none", "formation_energy_with_spin_orbit_eV_per_atom": -0.338, "band_gap_with_spin_orbit_eV": 0.0, "states_at_fermi_level_with_spin_orbit_per_eV_per_atom": 0.72, "dimensions_of_bonding": 3, "is_polar": false, "nearest_neighbours_Å": {"V–Ru": 2.56, "Hf–V": 2.99}, "neighbours": {"Hf": "9 V (3 at 2.99 and 6 at 3.02 Å), 3 Ru at 3.04 Å and 4 Hf (1 at 3.11 and 3 at 3.17 Å)", "V": "2 Ru at 2.56 Å, 4 V at 2.59 Å and 6 Hf (2 at 2.99 and 4 at 3.02 Å) [icosahedron]", "Ru": "6 V at 2.56 Å and 6 Hf at 3.04 Å [icosahedron]"}, "lowest_mixture_of_other_formulas": [{"formula": "V", "share_of_atoms": 0.5}, {"formula": "HfRu", "space_group": "Pm-3m", "share_of_atoms": 0.333, "formation_energy_eV_per_atom": -0.864, "structure_is_from": "the Materials Project"}, {"formula": "Hf", "share_of_atoms": 0.167}], "energy_above_that_mixture_meV_per_atom": -45}, "structure": {"cell": {"a": 5.184, "c": 12.441}, "sites": [["Hf", "6c", 0, 0, 0.375], ["V", "9d", 0.5, 0, 0.5], ["Ru", "3a", 0, 0, 0]], "relaxed_in": "r²SCAN", "before_relaxation": {"source": "a calculated one from the Alexandria database", "space_group": "R-3m", "cell": {"a": 5.196, "c": 12.557}, "sites": [["Hf", "6c", 0, 0, 0.375], ["V", "9d", 0.5, 0, 0.5], ["Ru", "3a", 0, 0, 0]]}}, "notes_on_the_results": {"notes": ["Learned potentials relaxed some other structures of this formula and put them higher, and DFT didn't calculate them, so one may still be lower. The nearest is in space group P6_3/mmc, and is estimated to lie about 10 meV per atom higher.", "The relaxed crystal is itself among the listed phases, one from Alexandria.", "No lower state came from starting with parallel or opposed spins."]}, "run_times": {"relaxation_and_ground_state": ["The learned potential PET-OMat, first guess at the structure, which DFT may not use (6 atoms): 7 s on 4 vCPUs (Intel Xeon).", "r²SCAN single point, 10 runs: from 8 s (6 atoms, 7×7×7 k-mesh, light settings) to 24 s (12 atoms, 200 k-points, spin-polarised, light settings) on 4 vCPUs (AMD EPYC), summing to 2.2 min.", "r²SCAN single point, 3 runs (12 atoms, spin-polarised, light settings): from 20 s (200 k-points) to 35 s (216 k-points) on 16 vCPUs (AMD EPYC), summing to 87 s.", "r²SCAN relaxation (6 atoms, 432 k-points, 5 steps): 20 s on 4 vCPUs (AMD EPYC).", "r²SCAN single point with band energies (6 atoms, 8×8×8 k-mesh, bands at 247 k-points): 22 s on 4 vCPUs (AMD EPYC).", "r²SCAN single point with density of states (6 atoms, 6×6×6 k-mesh, 12×12×12 k-mesh for the density of states): 15 s on 4 vCPUs (AMD EPYC).", "r²SCAN+SOC single point with density of states (6 atoms, 6×6×6 k-mesh, 12×12×12 k-mesh for the density of states): 20 s on 16 vCPUs (AMD EPYC).", "Together these used 42 vCPU-minutes."]}}